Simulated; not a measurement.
{"step": "HCN* → CH* + N*", "face": "Ru(0001)", "about": "Part of a network of reactions for the thermal atomic layer deposition of Ru on itself. The slab was cut from the crystal at rev-vdW-DF2's lattice (a = 2.711, c = 4.276 Å), and is 6.4 Å thick, with its lowest 50% of atoms held. In rev-vdW-DF2's tests of this slab with Cl, CO and an adatom, a finer k-mesh than the energies' moved an energy of adsorption by up to 0.01 eV (0.5%), a wider cell (where the site was the same) by 0.01 eV (0.6%), and more held layers by 0.07 eV (3.3%), where the percentages are of those energies' mean size.", "method": "Plane-wave PAW DFT in our DFT code. rev-vdW-DF2 made the structures and vibrations, from starts that learned potentials proposed, and r²SCAN+rVV10, optB88-vdW and RPBE are single points on those structures. optB88-vdW is close kin to rev-vdW-DF2, so their agreement shows little, and RPBE has no dispersion, so it binds large fragments too weakly. A star marks what is adsorbed. Each fragment is alone in its cell on a clean face, where a film that grows is crowded and rough. Energies are electronic, with no zero-point energy unless they say so. The slab is Ru64, with its lowest 32 atoms held, in a cell of 1.02 nm² by 22.5 Å, with a dipole correction. Its k-mesh is 2×2 shifted for structures and 3×3 shifted for energies, which are extrapolated from a Gaussian smearing of 0.2 eV. Each energy had a search for lower electronic states. rev-vdW-DF2's also tested for a magnet, and the other methods have spin only where it found one. Wavenumbers are with the slab held still, so by the reduced mass the stretch of a bond to one of its atoms is too low, by up to about half where that atom is much the lighter. Reactants and products are each at their lowest found, and apart, from runs that aren't among those timed here. Free molecules and solids were relaxed in rev-vdW-DF2 too, in cells and meshes of their own, and each method has one cutoff for them and the slab. Atoms count as bonded within 1.22 times the sum of their covalent radii plus 0.1 Å, and hollows of different stacking aren't told apart.", "search": "The learned potential PET-MAD began 18 scans and 40 guesses with the bonds half made, and refined the lowest, which it also tried at 24 other places. Another learned potential climbed from 32 copies of the lowest tops. DFT tried 2 of the lowest paths, and a lower one may exist. Moves between sites and conformers are taken to be faster than the step. One calculator jumped between all these structures, which is the likely cause of any warning on its trajectory's energy.", "known_errors": ["Against 15 barriers of small molecules on Ru, Rh, Ir and NiAl, derived from measurements (three are those of functionals that match molecular beams, one of them RPBE), the mean absolute error was 0.41 eV (46% of the mean size) in rev-vdW-DF2, 0.50 (55%) in r²SCAN+rVV10, 0.35 (39%) in optB88-vdW and 0.16 (18%) in RPBE. On average rev-vdW-DF2 put the 7 from the gas 0.56 eV (77%) too low, the 5 splittings on the surface 0.29 eV (31%) too low and the 3 recombinations 0.28 eV (22%) too high. In rev-vdW-DF2, 29 differences between them of over 0.2 eV (0.87 on average) were 58% off, and 86% had the right sign. So rev-vdW-DF2 missed our pass mark (0.2 eV and 25%, with differences under 50% off and 85% right in sign). RPBE met it. Trends between faces are barely tested. No measured case had a halogen, a precursor or a large ligand, or was on Mo or a silicide.", "A random 162 steps were searched again on PET-MAD alone, about three times as hard and from another seed. In rev-vdW-DF2 its top was over 0.1 eV lower (about 14% of a typical barrier) in 24, and that much higher in 11. Only 10 of the lower ones were converged saddles that lead to the products, and those were at most 0.5 eV lower.", "As a test of the program alone, VASP made r²SCAN+rVV10 single points on the same structures for 1099 steps of smaller fragments without spin. Its barriers differed from our DFT code's by a mean 0.004 eV (0.6% of their mean size), and by at most 0.03."], "outcome": "The top is a saddle that was converged on DFT's forces, with a negative curvature along its mode. DFT relaxations from its two sides gave the structures before and after it. Those could stop at 0.05 eV/Å, so either may be a shelf and no true minimum.", "top_above_the_reactants_eV": {"rev-vdW-DF2": 0.64, "r²SCAN+rVV10": 0.68, "optB88-vdW": 0.64, "RPBE": 0.64, "range": "0.04 eV, 6% of their mean size (0.04 eV without RPBE)"}, "top_above_the_free_molecule_eV": {"rev-vdW-DF2": -1.41, "r²SCAN+rVV10": -1.62, "optB88-vdW": -1.23, "RPBE": -0.57, "range": "1.05 eV, 87% of their mean size (0.39 eV without RPBE)", "signs": "agree"}, "reaction_energy_eV": {"rev-vdW-DF2": -1.1, "r²SCAN+rVV10": -1.22, "optB88-vdW": -1.12, "RPBE": -1.07, "range": "0.15 eV, 13% of their mean size (0.12 eV without RPBE)", "signs": "agree"}, "rates": {"about": "By transition-state theory, at kT/h over the highest in free energy of the top and the two sides, with no tunnelling, diffusion or count of equivalent paths. Where two fragments meet, a constant is per site, and is to be multiplied by both coverages. The adsorbate's atoms vibrate harmonically on a rigid slab, with imaginary modes and those under 50 cm⁻¹ raised to that, which understates the entropy of what is loosely bound.", "°C": [200, 300, 400], "forward": {"rev-vdW-DF2_zero_point_change_to_the_top_eV": -0.05, "rev-vdW-DF2_prefactor_over_the_top_at_300_°C_per_s": "7.5e+12", "log10_rate_constant_per_s": {"rev-vdW-DF2": [6.6, 7.7, 8.5], "r²SCAN+rVV10": [6.1, 7.3, 8.2], "optB88-vdW": [6.6, 7.7, 8.5], "RPBE": [6.6, 7.7, 8.5], "range": [0.5, 0.4, 0.3], "range_without_RPBE": [0.5, 0.4, 0.3]}}, "backward": {"rev-vdW-DF2_zero_point_change_to_the_top_eV": -0.02, "rev-vdW-DF2_prefactor_over_the_top_at_300_°C_per_s": "1.5e+13", "log10_rate_constant_per_s": {"rev-vdW-DF2": [-5.2, -1.9, 0.4], "r²SCAN+rVV10": [-6.9, -3.3, -0.8], "optB88-vdW": [-5.4, -2.1, 0.2], "RPBE": [-4.8, -1.6, 0.6], "range": [2.1, 1.7, 1.4], "range_without_RPBE": [1.7, 1.4, 1.2]}}, "from_the_gas": {"about": "Of an ideal gas that is trapped at every collision, and then either leaves or takes this step, on 15 sites a nm².", "collisions_per_site_and_s_at_10_Pa": [16000.0, 14000.0, 13000.0], "log10_chance_per_collision": {"rev-vdW-DF2": [0.0, 0.0, 0.0], "r²SCAN+rVV10": [0.0, 0.0, 0.0], "optB88-vdW": [0.0, 0.0, 0.0], "RPBE": [0.0, 0.0, -0.1], "range": [0.0, 0.0, 0.1], "range_without_RPBE": [0.0, 0.0, 0.0]}}}, "in_rev-vdW-DF2": {"apart": {"HCN*": "C to 3 Ru; N to 3 Ru", "CH*": "C to 3 Ru", "N*": "N to 3 Ru"}, "along_the_path": {"before": {"eV_against_the_top_on_the_structures_mesh": -0.65, "parting_C1–N3_Å": 1.36, "bonded": "C to 3 Ru; N to 3 Ru"}, "top": {"eV_against_the_top_on_the_structures_mesh": 0.0, "parting_C1–N3_Å": 1.88, "bonded": "C to 3 Ru; N to 3 Ru"}, "after": {"eV_against_the_top_on_the_structures_mesh": -1.46, "parting_C1–N3_Å": 2.95, "bonded": "C to 3 Ru; N to 3 Ru"}}, "at_the_top": {"bonds_to_the_slab_Å": {"C1–Ru(s)": [1.96, 2.16, 2.18], "N3–Ru(s)": [1.92, 1.98, 1.98]}, "own_bonds_Å": {"C1–H2": 1.09, "C1–N3": 1.88}, "bader_charge_e": -1.08, "bader_charges_e": {"C1": -0.37, "H2": 0.11, "N3": -0.82}, "work_function_eV": {"clean": 5.3, "with_it": 5.15}, "d_band_centre_of_the_bonded_atoms_when_clean_eV": -1.46, "largest_move_of_a_slab_atom_Å": 0.16, "wavenumbers_cm-1": "355i 174 378 423 478 577 703 915 3062", "structure_Å": "C1 0.00 0.00 1.46; H2 0.00 0.05 2.56; N3 0.02 1.85 1.16; Ru(s) 1.44 0.94 0.13; Ru(s) 0.01 -1.37 0.06; Ru(s) -1.41 0.95 0.13; Ru(s) 0.02 3.44 0.07"}}, "notes": ["No barrier was sought between the gas and its adsorbed state."], "run_times": ["a search for a fragment's poses with the learned potential PET-MAD (67 atoms): 75 s on 16 vCPUs (AMD EPYC).", "a search for a step's saddles with the learned potential PET-MAD (67 atoms): 392 s on 16 vCPUs (AMD EPYC).", "rev-vdW-DF2 search for a saddle and its ends in our DFT code, with the learned potential PET-MAD choosing the steps (67 atoms): 407 s on 16 vCPUs (AMD EPYC).", "rev-vdW-DF2 relaxation of a slab in our DFT code (64 atoms): 29 s on 16 vCPUs (AMD EPYC).", "rev-vdW-DF2 single point on a slab in our DFT code, with a search for lower electronic states, 3 runs (64 to 67 atoms): 16 to 310 s each on 16 vCPUs (AMD EPYC).", "r²SCAN+rVV10 single point on a slab in our DFT code, with a search for lower electronic states, 2 runs (64 to 67 atoms): 130 to 188 s each on 16 vCPUs (AMD EPYC, Intel Xeon).", "optB88-vdW single point on a slab in our DFT code, with a search for lower electronic states, 2 runs (64 to 67 atoms): 32 to 38 s each on 16 vCPUs (AMD EPYC).", "RPBE single point on a slab in our DFT code, with a search for lower electronic states, 2 runs (64 to 67 atoms): 24 to 29 s each on 16 vCPUs (AMD EPYC).", "searches for saddles and their ends with a learned potential, and not DFT (67 atoms): 8 s on one shared H100.", "rev-vdW-DF2 force constants of an adsorbate by finite differences in our DFT code (67 atoms): 172 s on 16 vCPUs (AMD EPYC)."]}